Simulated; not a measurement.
{"formula": "PrMgRh", "space_group": "Pnma", "property": "optical response and colour of a metal", "method": {"name": "r²SCAN", "program": "our DFT code", "known_error": "In our tests on 21 metals, its reflectance near 633 nm missed the measured one by 4 percentage points in the median, but by 19 to 28 in copper, TiN and AuAl₂, and in an earlier test by 38 in VN."}, "notes": ["The spectrum is that of independent particles, without local fields or spin–orbit coupling. The free electrons' damping isn't calculated, but taken as 0.1 eV. The transitions between bands are smeared by 0.1 eV, and their lifetimes, which would smooth peaks and dips, are left out.", "A reflectance is a flat surface's at normal incidence, and the colour is that of its mirror reflection in daylight. They and ε are means over polarisations. The film is free-standing and has that mean ε, and the sunlight is AM1.5G. The sphere is far smaller than the wavelength, and a value for a range is a mean over photon energy. The dip is the lowest clear local minimum from 390 to 750 nm, and its place is only rough.", "The 4f electrons of Pr are held in the core, so every transition from or to them is missing.", "The lowest plasmon is taken as the first energy at which ε₁ rises through zero with an ε₂ under 2, or under 5 if that zero is sharp. The strongest peak of energy loss can lie far higher. Over 8 eV ε₁ often grazes zero, so the plasmon can be many eV wide, and another zero could have counted. Its energy hasn't been tested against measurement.", "The remaining notes are on the crystal's structure and ground state.", "Pr is calculated as trivalent, with its 4f electrons held in the core, so their moment and levels are left out. Its PAW file is pslibrary's, regenerated with an added f projector that was set by agreement with VASP."], "caution": "The crystal's structure or ground state is in some doubt; see the notes after the results.", "structure": {"cell": {"a": 7.263, "b": 4.197, "c": 8.719}, "sites": [["Pr", "4c", 0.0376, 0.25, 0.1795], ["Mg", "4c", 0.1326, 0.25, 0.5566], ["Rh", "4c", 0.2544, 0.25, 0.8749]], "relaxed_in": "r²SCAN", "starting_structure": "a measured one from the Crystallography Open Database"}, "values": {"unscreened_plasma_energy_of_free_electrons_eV": 3.54, "least_unscreened_plasma_energy_over_polarisations_eV": 2.97, "polarisation_of_plasmon_and_onset": "along b", "lowest_plasmon_eV": 12.01, "interband_onset_eV": null, "reflectance_percent": {"450 nm": 57, "550 nm": 57, "633 nm": 54, "650 nm": 53}, "permittivity_at_633_nm": {"ε1": 2.2, "ε2": 22}, "dip_in_reflectance": {"wavelength_nm": 700, "reflectance_percent": 52}, "interband_ε2": {"0.5 eV": 61, "0.75 eV": 46, "1 eV": 35, "1.25 eV": 29, "1.5 eV": 22, "2 eV": 23, "3 eV": 15, "5 eV": 4.7}, "colour_CIELAB": {"L*": 80, "a*": -1, "b*": -1, "C*": 1}, "sunlight_absorbed_by_an_opaque_piece_percent": 40, "daylight_through_a_10_nm_film_percent": 20, "width_of_hyperbolic_range_eV": 0.0, "absorption_of_a_small_sphere_in_water_um2_per_um3": {"400 to 700 nm": 13, "700 to 1350 nm": 5.8}, "mean_interband_ε2_from_800_to_2500_nm": 37}, "ground_state": {"method": "r²SCAN", "program": "our DFT code", "energy_above_hull_meV_per_atom": 0, "magnetic_order_without_4f_moments": "none"}, "notes_on_the_results": {"notes": ["The free electrons' plasma energy is 3.54 eV (3.6 along a, 3.9 along b and 3.0 along c). The plasmon is given for light polarised along b, where the crystal conducts best. That polarisation's ε₁ first rises through zero at 1.59 eV, but with an ε₂ of 26 that is too damped to count as a plasmon. The lowest zero that is sharp, or has little loss, is the plasmon at 12.01 eV.", "For light polarised along b, the ε₂ of the transitions between bands is already over 1 at 0.3 eV, the lowest energy that is looked at, so no onset is given. A clear window, in which it stays under 1 just above the plasmon, is looked for only where the plasmon lies under 5 eV.", "At 633 nm, by axis, ε is 1.5 + 24i along a, −1.2 + 26i along b and 6.3 + 18i along c. Depending on the polarisation, it reflects 55% along a, 58% along b and 47% along c, a contrast of 11 points.", "The absorption of a small sphere of it in water has no strong, clear peak between 0.5 and 5 eV, but rises to 114 μm² per μm³ by 5 eV. The sphere's plasmon needs ε₁ near −3.5 and a small ε₂.", "From 1.82 eV to 2.50 eV, ε₁ is negative for one polarisation and positive for another, and that is the widest of several such stretches. But to count as hyperbolic it has to be larger in size than ε₂ in both, and no such range is 0.05 eV wide. Within that stretch it comes nearest at 2.14 eV, where ε is −2.1 + 25i along a, −4.2 + 24i along b and 3.4 + 20i along c.", "The remaining notes are on the crystal's structure and ground state.", "Only estimates put some other structures of this formula higher, so one may still be lower. They rest partly on a stored DFT result in our DFT code's r²SCAN+rVV10, shifted by a fit to the scale of our DFT code's r²SCAN, and partly on a structure that a learned potential relaxed, and DFT didn't."]}, "run_times": {"this_property": ["Our DFT code, r²SCAN single point with independent-particle optics (12 atoms, 240 k-points, 115 empty bands): 41 min on 4 vCPUs (AMD EPYC)."]}}